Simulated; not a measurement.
{"formula": "Y2MnSnO6", "space_group": "R3", "property": "piezoelectric response", "method": {"name": "r²SCAN+U (U = 1.7 eV on Mn), from the Berry phases and stresses of strained cells, the Born charges and the vibrations at Γ, at 0 K, with those charges from Berry phases, and with the electronic permittivity in HSE06, in its magnetic order and averaged over that order's domains", "program": "dft", "known_error": "In our tests of r²SCAN on three crystals like wurtzite, d₃₃ was 2 to 20% from the measured one, and a soft crystal's coefficients, or those whose electrons' and atoms' parts largely cancel, can be much further off; none of those tests was on a magnet."}, "notes": ["Perturbation theory here doesn't take r²SCAN with spin, so the electronic permittivity, on which k² and g rest in part, is HSE06's. In our tests HSE06's electronic permittivity was 5% below the measured one in MnO, and 7 to 25% below PBEsol+U's in four oxides.", "The coefficients are the independent ones of one structural domain, in Voigt's notation, with x along a and y in the plane of a and b. e is for a held strain, and d for a free crystal. Both change sign in the inverted crystal.", "The values leave out spin–orbit coupling.", "The remaining notes are on the crystal's structure and ground state.", "In our tests on oxides of divalent Mn or Ni, the gap in r²SCAN with a U was mostly too narrow, by up to 1.8 eV.", "r²SCAN+U can choose the wrong magnetic order, or give one to a crystal that really has none."], "caution": "Some of these results are doubtful; see the notes after them.", "values": {"largest_longitudinal_e_C_per_m2": 1.57, "largest_longitudinal_d_pC_per_N": 10.4, "largest_shear_d_pC_per_N": 8.3, "size_of_hydrostatic_d_pC_per_N": 9.4, "largest_longitudinal_g_mV_m_per_N": 70.6, "largest_thickness_coupling_k2_percent": 10.5, "largest_shear_thickness_coupling_k2_percent": 3.1, "largest_clamped_film_e31f_C_per_m2": 0.36, "largest_harvesting_figure_GPa": 1.0, "e_C_per_m2": {"e11": -0.04, "e14": 0.12, "e15": 0.26, "e22": 0.01, "e31": 0.69, "e33": 1.57}, "d_pC_per_N": {"d11": -0.4, "d14": 2.2, "d15": 4.7, "d22": 0.4, "d31": -0.5, "d33": 10.4}, "elastic_constants_GPa": {"C11": 260, "C12": 140, "C13": 87.0, "C33": 160, "C44": 57.2, "C14": 7.4, "C15": -1.0}}, "structure": {"cell": {"a": 5.591, "c": 14.542}, "sites": [["Y", "3a", 0, 0, 0], ["Y", "3a", 0, 0, 0.4978], ["Mn", "3a", 0, 0, 0.2219], ["Sn", "3a", 0, 0, 0.7125], ["O", "9b", 0.05, 0.3446, 0.7791], ["O", "9b", 0.0592, 0.689, 0.283]], "relaxed_in": "r²SCAN+U (U = 1.7 eV on Mn)", "starting_structure": "a calculated one from the Alexandria database"}, "ground_state": {"method": "r²SCAN+U", "program": "dft", "energy_above_hull_meV_per_atom": 59, "magnetic_order": "antiferromagnetic"}, "notes_on_the_results": {"notes": ["The longitudinal e is largest in size along c, at +1.57 C/m². Of that, −0.05 comes from the electrons with the atoms held, and +1.62 from the atoms' shifts, to which the vibration at 227 cm⁻¹ (51% Y, 31% O and 12% Mn, by kinetic energy) gives +1.27.", "A plate's most nearly longitudinal thickness vibration has a coupling k² of up to 10.5%, with the plate's normal along c. Along it, the static permittivity with the cell held is 14.9, and the stiffness against stretching is 160 GPa. A shear thickness vibration's k² is up to 3.1%, with the normal along (x, y, z) = (0.53, 0.38, 0.76). Its motion is along (x, y, z) = (−0.57, −0.30, 0.76), with an e of 0.48 C/m² in size and a stiffness at zero field of 57.1 GPa. The static permittivity along that normal is 14.1.", "In a film that its substrate holds in the plane, the transverse coefficient e₃₁,f, which is the charge on its faces for a stretch in the plane, is up to 0.36 C/m² in size, with the film's normal along (x, y, z) = (−0.48, 0.68, 0.56). With that normal, e₃₁,f is +0.36 C/m² for a stretch along (x, y, z) = (−0.05, −0.65, 0.76), against +0.06 for one across that. Of the +0.36, −0.03 comes from the electrons with the atoms held, and +0.39 from the atoms' shifts, to which the vibration at 375 cm⁻¹ (90% O, by kinetic energy) gives +0.42. The harvesting figure e₃₁,f²/ε is up to 1.0 GPa, with the normal along (x, y, z) = (−0.50, 0.68, 0.54), where the film's relative permittivity is 14.1.", "In size, the largest longitudinal d is 10.4 pC/N, along c. The largest voltage coefficient g of a plate with electrodes on its faces, which is d over the free crystal's permittivity, both along its normal, is 70.6 mV m/N, along c. The largest shear coefficient of any cut is 8.3 pC/N in size, with the field along (x, y, z) = (0.65, 0.22, 0.72), and the shear in a plane that contains the field. The hydrostatic coefficient, which is the polarisation that an equal pressure on all sides gives, is 9.4 pC/N in size. For a field along the polar axis, in whichever sense gives the larger result, the least of the three principal strain coefficients is −0.5 pC/N. That is no further from zero than its error of 0.8 pC/N, so its sign isn't settled.", "For comparison, the crystal was relaxed again and calculated wholly in PBEsol, with a U of 3.9 eV on Mn. Its volume there is 0.5% smaller. Its gap on the k-mesh is then 2.21 eV. That gives a largest longitudinal e of 1.44 C/m² and d of 9.7 pC/N. That relaxation, and any run in PBEsol with phonons or Berry phases, count in this record's times, but not in its values."]}, "run_times": {"this_property": ["r²SCAN+U finite-difference Γ-point phonons with their ground state (20 atoms, 60 k-points, spin-polarised): 62 min on 16 vCPUs (Intel Xeon).", "r²SCAN+U single point with Berry-phase polarisation, 74 runs (20 atoms, spin-polarised): from 13 s (75 k-points) to 70 s (120 k-points) on 16 vCPUs, summing to 47 min.", "HSE06 single point (20 atoms, 18 k-points, spin-polarised): 25 s on 16 vCPUs (AMD EPYC).", "HSE06 DFPT permittivity and Born charges with their ground state (20 atoms, 18 k-points, further k-points of its own for the field's response, spin-polarised): 7.6 min on 32 vCPUs (Intel Xeon).", "PBEsol+U single point (20 atoms, 36 k-points, spin-polarised): 36 s on 4 vCPUs (Intel Xeon).", "PBEsol+U single point (20 atoms, 150 k-points, spin-polarised): 58 s on 16 vCPUs (Intel Xeon).", "PBEsol+U relaxation (20 atoms, 36 k-points, spin-polarised, 5 steps): 19 s on 16 vCPUs (Intel Xeon).", "PBEsol+U single point with band energies, 2 runs (20 atoms, 150 k-points, spin-polarised): 38 s (bands at 7 k-points) and 69 s (bands at 146 k-points) on 16 vCPUs (Intel Xeon).", "PBEsol+U DFPT Γ-point phonons, permittivity and Born charges with their ground state (20 atoms, 60 k-points, further k-points of its own for the field's response, spin-polarised): 5.6 min on 16 vCPUs (Intel Xeon).", "PBEsol+U single point with Berry-phase polarisation, 13 runs (20 atoms, 75 k-points, spin-polarised): 8 to 46 s each on 16 vCPUs, summing to 4.4 min.", "Together these used 37 vCPU-hours."]}}